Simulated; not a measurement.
{"formula": "SrCu4As3", "space_group": "P4/mmm", "property": "relaxed structure and formation energy", "method": {"name": "r²SCAN", "program": "dft", "known_error": "On compounds other than oxides and halides in our tests, it missed measured formation enthalpies by 0.06 eV per atom and volumes by 1.6% on average. Its competing phases and elements may have used one too. Put on one zero, their energies agreed within 0.13 meV per atom in nine of ten, but about one magnetic run in fifty ended in another state."}, "notes": ["A learned potential took the relaxation's first steps, and DFT finished it. No distortion of lower symmetry was looked for, except any that an order of spins or orbitals brings, so the crystal may be unstable against one.", "The hull is built from a list of measured and predicted phases of these elements, in the same method. Most of those were relaxed by a learned potential and then loosely by DFT, which in a few left the potential's cell as it was.", "In our tests the cohesive energies of 22 transition metals missed by 0.4 eV per atom on average, and a compound carries its elements' errors in proportion.", "The states at the Fermi level are averaged over about 0.1 eV.", "A label such as As1 counts that element's sites, in the structure's order.", "The formation energy is relative to fcc Sr (ferromagnetic in r²SCAN, unlike the real metal; the moments lower that metal by about 8 meV per Sr atom), fcc Cu and black As (not its usual form).", "Our list of phases has no other structure of this formula, so none was compared."], "structure": {"cell": {"a": 4.207, "c": 7.82}, "sites": [["Sr", "1a", 0, 0, 0], ["Cu", "4i", 0, 0.5, 0.3295], ["As", "1b", 0, 0, 0.5], ["As", "2h", 0.5, 0.5, 0.166]], "relaxed_in": "r²SCAN", "before_relaxation": {"source": "a calculated one from the Alexandria database", "space_group": "P4/mmm", "cell": {"a": 4.22, "c": 8.005}, "sites": [["Sr", "1a", 0, 0, 0], ["Cu", "4i", 0, 0.5, 0.3289], ["As", "1b", 0, 0, 0.5], ["As", "2h", 0.5, 0.5, 0.1662]]}}, "values": {"formation_energy_eV_per_atom": -0.371, "energy_above_hull_meV_per_atom": 14, "cohesive_energy_eV_per_atom": 3.62, "band_gap_eV": 0.0, "states_at_fermi_level_per_eV_per_atom": 0.31, "unenhanced_sommerfeld_coefficient_mJ_per_K2_per_mol_of_atoms": 0.73, "density_g_per_cm3": 6.8, "volume_Å3_per_atom": 17.3, "magnetic_order": "none", "dimensions_of_bonding": 3, "is_polar": false, "nearest_neighbours_Å": {"Cu–As": 2.46, "Sr–As": 3.25}, "neighbours": {"Sr": "8 As at 3.25 Å [2 more As at 3.91 Å]", "Cu": "4 As (2 at 2.46 and 2 at 2.49 Å) and 5 Cu (1 at 2.67 and 4 at 2.98 Å) [CuAs₄ tetrahedron, angles 106 to 117°]", "As1": "8 Cu at 2.49 Å", "As2": "4 Cu at 2.46 Å, 1 As at 2.60 Å and 4 Sr at 3.25 Å"}, "shortest_distances_of_other_pairs_Å": {"Sr–Cu": 3.33}, "lowest_mixture_of_other_formulas": [{"formula": "SrCu8As4", "space_group": "I4/m", "share_of_atoms": 0.532, "formation_energy_eV_per_atom": -0.242, "structure_is_by_analogy": true}, {"formula": "SrCu2As2", "space_group": "P4/nmm", "share_of_atoms": 0.42, "formation_energy_eV_per_atom": -0.609, "structure_is_by_analogy": true}, {"formula": "CuAs10", "space_group": "P-1", "share_of_atoms": 0.047, "formation_energy_eV_per_atom": -0.011, "structure_is_by_analogy": true}], "energy_above_that_mixture_meV_per_atom": 14}, "notes_on_the_results": {"notes": ["Through its 8 As, Sr shares faces with 4 Sr, edges with 4 Sr and 8 Cu, and corners with 16 Cu. Through its 4 As, Cu shares edges with 2 Sr and 5 Cu, and corners with 4 Sr and 10 Cu (Cu–As–Cu 107 to 180°).", "The relaxed crystal is itself among the listed phases, one from Alexandria.", "No lower state came from starting with parallel spins."]}, "run_times": {"relaxation_and_ground_state": ["The learned potential PET-MAD, first guess at the structure, which DFT may not use (8 atoms): 9 s on 4 vCPUs (Intel Xeon).", "r²SCAN single point, 5 runs (8 atoms): from 10 s (216 k-points, light settings) to 16 s (648 k-points) on 4 vCPUs, summing to 66 s.", "r²SCAN relaxation (8 atoms, 294 k-points, 7 steps): 24 s on 4 vCPUs (AMD EPYC).", "r²SCAN single point with band energies (8 atoms, 384 k-points, bands at 165 k-points): 20 s on 4 vCPUs (AMD EPYC).", "Together these used 7.9 vCPU-minutes."]}}